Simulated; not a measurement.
{"property": "XPS core-level shifts at a defect", "host": "bulk hexagonal BN", "formula": "BN", "space_group": "P6_3/mmc", "defect": "Mg on a site of B", "symbol": "Mg_B(-1)", "charge": -1, "series": ["Core-level shifts of the host's atoms around a guest on a site of B in bulk hexagonal BN"], "method": "Every value is calculated by DFT, and not measured, in the plane-wave PAW program VASP 6.6.1. The cell has 168 sites, on the measured lattice (Wyckoff, Crystal Structures, volume 1, 1963), with one mean-value k-point, a cutoff of 410 eV and the PAW files B_GW, Mg_GW and N. The start is the lowest state of this charge in an earlier search of many sites, shapes and spins, in r²SCAN and HSE06. Its relaxation is in the meta-GGA r²SCAN, as a closed shell. That state's bonds, charges and core levels are used to choose at most three atoms, within 5.5 Å of the defect. On that structure, r²SCAN, the screened hybrid HSE06 and the GGA PBEsol give each one's binding energy as the difference of two total energies (ΔSCF), without and with a whole core hole. Its electron leaves the cell, the valence electrons relax, and the atoms and the other core electrons are held. The hole has no spin, and there is no spin–orbit coupling. Such an energy holds a constant of the PAW file, so only its shift is given, from a reference in the same supercell. Our own code aligns each cell with the perfect one by its far atoms' core levels, and takes out the potential of a charged defect's images, as Kumagai and Oba's point charges (Phys. Rev. B 89, 195205) in the crystal's calculated static permittivity. Bader charges are from critic2, with the smooth valence density summed in the whole density's basins, so they can differ from all-electron ones. The warm-ups start from neutral atoms' density, which in a charged cell draws a harmless warning from VASP's mixer (BRMIX).", "definitions": "A positive shift is to a higher binding energy. It's that between two peaks of one sample, with one Fermi level, in the limit of few defects. A defect that moves the Fermi level also moves all the peaks together, which isn't counted. A charged defect's own potential is counted, with no screening by free carriers or by a nearby defect of the other sign. The initial-state part is from the Kohn–Sham core level in the ground state, and the screening part is the rest, which is negative where the electrons screen the hole better than at the reference. The final state is the one that an SCF with a closed shell reached, and there are no satellites, widths or intensities. Few atoms lie beside a dilute defect, so a shift doesn't show that its peak could be seen. A small v is a vacancy.", "lab_check": "This method missed its lab check, whose mark was a mean miss of 25%. On 36 shifts of a host's atom with one or two known bonds changed, r²SCAN's mean miss was 0.63 eV, or 56% of the measured shifts' mean size (59% in HSE06 and 52% in PBEsol). Of the 34 that were measured at 0.3 eV or more, it gave 33 the right sign and 1 almost no shift, but it gave the smaller shift of Si–H in silicon the wrong sign. All are lines of O, C, Si, Ge or As, so no metal's line was checked, and none was measured at a lone defect in a bulk crystal. They are of the same bond at a surface, at an interface or in a film, where its strain, screening and charge differ. Our shift was too large in 13 of the 14 where our defect was charged (mostly O–H), and too small in 15 of the 22 where it was neutral. On 6 shifts between two forms of a guest, mostly in heavily doped or implanted samples, r²SCAN's mean miss was 2.55 eV (89%), with every sign right. Most of that miss is from two shifts in SiO₂ between forms of opposite charge, which it made about 2.5 times too large.", "known_error": "In our tests in r²SCAN, a cell about twice as large moved 35 shifts at 16 charged defects by a mean 0.02 eV (1.5% of their mean size) and at most 0.08, and 12 shifts at 6 neutral ones by a mean 0.04 eV (6%) and at most 0.15, at a deep defect in silicon. A cutoff of 600 eV with harder PAW files for the light elements moved 20 shifts by a mean 0.01 eV (0.7%). Like atoms' core levels in the perfect cells differ by up to 0.04 eV, and mostly by under 0.01, so a shift of under 0.1 eV means little. Searching 61 defects again, with three times the random moves, found a lower state at 7 of their 183 stable charges (4%).", "notes": ["Mg's own line isn't given, as this defect is the reference for Mg's other forms in this crystal.", "In our test on one pair of gas molecules, the frozen core of this PAW file for B made the B 1s shift 7% larger than all-electron ΔSCF's in PySCF."], "lines": [{"line": "N 1s", "atom": "N4", "which": "the N whose bonds the defect changes most, or one of several such, which is on or near a site of its own, 1.7 Å from the nearest part of the defect", "neighbours_in_r²SCAN": "2 B at 1.39 Å and 1 Mg at 1.88 Å", "Bader_charge_in_r²SCAN_e": -2.2, "against": "the line of N in the perfect crystal", "shift_eV": {"r²SCAN": -3.33, "HSE06": -3.37, "PBEsol": -3.21}, "agreement_between_methods": "The three methods agree on the sign. They span 0.16 eV, or 5% of their mean size.", "parts_in_r²SCAN_eV": {"initial_state": -3.27, "screening": -0.06}, "alignment_and_images_included_in_r²SCAN_eV": -0.63, "reference_sites_in_r²SCAN": [{"neighbours": "3 B at 1.45 Å", "Bader_charge_e": -2.22}]}, {"line": "B 1s", "atom": "B7", "which": "of the B at and around the defect, the one with the largest initial-state shift, which is on or near a site of its own, 2.5 Å from the nearest part of the defect", "neighbours_in_r²SCAN": "3 N at 1.38 to 1.48 Å", "Bader_charge_in_r²SCAN_e": 2.21, "against": "the line of B in the perfect crystal", "shift_eV": {"r²SCAN": -1.7, "HSE06": -1.72, "PBEsol": -1.63}, "agreement_between_methods": "The three methods agree on the sign. They span 0.09 eV, or 5% of their mean size.", "parts_in_r²SCAN_eV": {"initial_state": -1.7, "screening": 0.0}, "alignment_and_images_included_in_r²SCAN_eV": -0.62, "reference_sites_in_r²SCAN": [{"neighbours": "3 N at 1.45 Å", "Bader_charge_e": 2.22}]}, {"line": "N 1s", "atom": "N5", "which": "of the N at and around the defect, the one with the largest positive initial-state shift, which is on or near a site of its own, 2.2 Å from the nearest part of the defect", "neighbours_in_r²SCAN": "3 B at 1.47 Å and 1 Mg at 2.23 Å", "Bader_charge_in_r²SCAN_e": -2.27, "against": "the line of N in the perfect crystal", "shift_eV": {"r²SCAN": 0.32, "HSE06": 0.35, "PBEsol": 0.28}, "agreement_between_methods": "The three methods agree on the sign. They span 0.07 eV, or 22% of their mean size.", "parts_in_r²SCAN_eV": {"initial_state": 0.38, "screening": -0.06}, "alignment_and_images_included_in_r²SCAN_eV": -0.6, "reference_sites_in_r²SCAN": [{"neighbours": "3 B at 1.45 Å", "Bader_charge_e": -2.22}]}], "structure_in_r²SCAN": {"shape": "One Mg lies between the sites, with 4 N at 1.88 to 2.23 Å. A 3-fold site of B is empty, 1.11 Å from the Mg.", "largest_force_eV_per_Å": 0.04, "triplet_above_the_closed_shell_at_this_structure_and_k_point_eV": 4.06, "nearest_and_most_shifted_atoms": {"columns": "atom, x, y and z (Å from the defect's middle), Bader charge (e), and initial-state shift (eV; B 1s and N 1s) from its own site in the perfect crystal, or for one of the defect's own atoms from its reference", "rows": ["Mg1 -0.046 -0.018 0.552 +1.60 –", "N2 -1.325 -0.751 -0.638 -2.20 -3.25", "N3 1.492 -0.790 -0.207 -2.19 -3.26", "N4 0.050 1.701 -0.204 -2.20 -3.27", "N5 0.045 0.017 2.783 -2.27 +0.38", "B6 -1.235 -2.133 -0.627 +2.21 -1.69", "B7 -2.479 0.016 -0.621 +2.21 -1.70", "B8 1.368 -2.139 -0.492 +2.21 -1.68", "B9 2.601 0.006 -0.432 +2.21 -1.69", "B10 -1.182 2.269 -0.487 +2.21 -1.69", "B11 1.296 2.262 -0.433 +2.21 -1.69", "B12 -1.225 -0.716 2.877 +2.20 +0.03", "B13 0.048 1.488 2.864 +2.21 +0.00", "B14 1.320 -0.716 2.862 +2.21 +0.00", "N15 0.063 -2.848 -0.550 -2.22 -1.20", "N16 -2.453 1.496 -0.542 -2.22 -1.19"]}, "primitive_cell_Å": ["2.5040 0.0000 0.0000", "-1.2520 2.1685 0.0000", "0.0000 0.0000 6.6610"], "supercell_matrix": [[-2, 3, -1], [-2, 3, 1], [5, 3, -1]], "nearest_image_Å": 12.8}, "run_times": ["r²SCAN relaxation in VASP, with core levels and a triplet's single point (168 atoms): 1,703 s on 16 vCPUs (AMD EPYC).", "r²SCAN relaxation of the perfect cell in VASP, with core levels (168 atoms): 107 s on 16 vCPUs (AMD EPYC).", "r²SCAN single point in VASP, and its Bader charges in critic2, 2 runs (168 atoms): 129 to 213 s each on 16 vCPUs (AMD EPYC).", "r²SCAN single points without a core hole and with each, in VASP, from a semilocal warm-up, 3 runs (168 atoms): 460 to 643 s each on 16 vCPUs (AMD EPYC, Intel Xeon).", "HSE06 single point without a core hole, in VASP, from a semilocal warm-up, 2 runs (168 atoms): 558 to 569 s each on 16 vCPUs (AMD EPYC, Intel Xeon).", "HSE06 single point with a core hole, in VASP, from a semilocal warm-up, 5 runs (168 atoms): 361 to 611 s each on 16 vCPUs (AMD EPYC, Intel Xeon).", "PBEsol single points without a core hole and with each, in VASP, from a semilocal warm-up, 3 runs (168 atoms): 134 to 243 s each on 16 vCPUs (AMD EPYC).", "PBEsol single point without a core hole, in VASP, from a semilocal warm-up (168 atoms): 57 s on 16 vCPUs (AMD EPYC)."]}